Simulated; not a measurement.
{"material": "CaSi on InGaP₂(110)", "family": "semiconductors under one contact", "design": {"semiconductor": "InGaP2", "face": "(110)", "contact": "CaSi"}, "name": "CaSi on InGaP₂(110)", "semiconductor": "InGaP2", "semiconductor_face": "(110)", "contact": "CaSi", "contact_structure": "CrB type", "contact_space_group": "Cmcm", "spin": "none, so any magnetic order is left out", "terminating_element": null, "segregated_element": null, "method": "Periodic cells of alternating semiconductor and contact, each with two interfaces and its own orientation of the contact, which takes the strain. The learned potential PET-MAD chose each cell's endings and arrangement. Our DFT code then relaxed all but the semiconductor's middle in r²SCAN (PAW, 480 eV). A barrier joins r²SCAN's Fermi level to the bulk's HSE06 band edges through the electrostatic potential in that middle, with spin–orbit coupling in the valence edge. It and the interface energy are means of the cell's two interfaces. The interface energy is against the bulk semiconductor and the strained contact, whose strain energy is the learned potential's, at the chemical potentials given, which are in the middle of any range that is left free, and against the pure element for any added atoms. That with no reservoir has each cell at the potentials that favour it least, of those that the two crystals allow with the difference between the two mixed elements held as given. A relaxation has settled once its forces are under 0.12 eV/Å and the next step promises under 0.03 eV, or once they are under 0.35 eV/Å and two steps have gained under 0.03 eV.", "check_against_measurements": {"summary": "The calculated electron barriers were compared with 84 published values, for cleanly laid metals and a few silicides on 16 semiconductors, and their difference between two semiconductors under one contact was 0.42 eV off (root mean square), or 0.38 eV without two partly finished cases. Diamond, SiC, GaN and ZnO were then set aside, as their barriers had been 0.6 to 1.2 eV off in separate checks of changing the contact, and on the other eleven it was 0.30 eV off, against 0.58 eV for predicting none, with barriers that were 0.16 eV too low on average, and nearly 0.4 eV on ZnS, ZnTe and CdTe. The difference between two contacts on one III–V crystal was worse than predicting none, and so was that between two nitrides or other such compounds on Si or Ge. On Ge, counting a later comparison, six of the seven contacts that were calculated under 0.35 eV measure 0.49 to 0.60. The ordered alloys, InAs, GaSb, AlSb, AlP, BP, BAs, BeTe, CdSe, the polar faces of CdS, compound contacts on any of these but Si and Ge, hole barriers, interface energies and the effect of changing the face are unchecked.", "properties": {"electron barrier": {"bar": "missed, with an error in a change of 0.42 eV, against a bar of 0.40 and 1.50 for predicting no change, once two partly finished cases are counted", "least_change_taken_as_resolved": "0.45 eV"}}, "failed": {"a barrier's change between two contacts on one III–V crystal": "an error in a change of 0.22 eV, against a bar of 0.40 and 0.17 for predicting no change", "a barrier's change between two nitrides or other such compounds on Si or Ge": "an error in a change of 0.36 eV, against a bar of 0.40 and 0.26 for predicting no change"}}, "notes": ["every interface is clean and at 0 K; the search lets the outer 3 to 4 Å of each crystal mix, which for a reactive metal can take up most or all of the contact, as that may be only 11 Å thick", "the search is short and can miss the lowest arrangement, and the barriers have no image lowering or band bending", "the k-mesh is shifted to leave out the zone's centre, so states at a band's very edge aren't sampled; a negative barrier means that the Fermi level lies in the band, and its size is rough", "VASP supplied the band edges' small steps from the k-mesh to the true extrema, and the spin–orbit shift", "the two mixed elements' chemical potentials differ as the energies of formation of InP and GaP do, or as nearly as the contact allows", "InGaP₂ is an ordered crystal, which stands for the alloy with equal parts"], "caution": "Some of these results are doubtful; see the notes after them.", "electron_barrier_eV": 0.48, "hole_barrier_eV": 1.25, "hse06_band_gap_eV": 1.73, "interface_energy_J_per_m2": -0.6, "interface_energy_with_no_reservoir_J_per_m2": 0.1, "values_are": "means over the cells", "cells_without_a_result": 0, "barrier_standard_error_eV": 0.22, "barrier_standard_error_is": "from these cells' scatter", "chemical_potentials_against_the_elements_eV": {"In": -0.35, "Ga": -0.64, "P": -0.35, "Ca": -0.61, "Si": -0.61}, "cells": [{"contact_face": "(110)", "contact_strains_percent": [2.6, -1.7], "area_angstrom2": 45.7, "formula": "Ca18Ga12In13P28Si12", "electron_barrier_eV": 0.26, "hole_barrier_eV": 1.47, "interface_energy_J_per_m2": -0.75, "rough_electron_barriers_at_the_semiconductors_upper_and_lower_faces_from_the_field_in_its_middle_eV": [0.46, 0.06], "k_mesh": [4, 4, 1], "largest_force_eV_per_angstrom": 0.039, "relaxation_settled": true, "thickest_mixed_layer_angstrom": 2.2, "contact_atoms": 30, "contact_atoms_over_3.6_angstrom_from_the_semiconductors": 20, "structure_from_the_learned_potential": {"lattice_angstrom": [[4.002, 5.714, 0.0], [-4.002, 5.714, 0.0], [-3.849, -0.076, 42.208]], "species": ["Si", "Si", "Si", "Si", "Ca", "Ca", "Ca", "P", "Ca", "P", "In", "Ca", "P", "P", "Ga", "Ga", "In", "P", "In", "P", "Ga", "P", "Ga", "P", "P", "In", "P", "In", "Ga", "P", "Ga", "P", "P", "In", "P", "In", "Ga", "P", "Ga", "P", "P", "In", "P", "In", "Ga", "P", "Ga", "P", "P", "P", "In", "In", "Ga", "Ga", "P", "P", "In", "P", "P", "Ca", "In", "P", "Ca", "P", "Ca", "Ca", "Ca", "Si", "Si", "Si", "Si", "Ca", "Ca", "Ca", "Ca", "Si", "Si", "Si", "Si", "Ca", "Ca", "Ca", "Ca"], "cartesian_positions_angstrom": [[-0.384, 2.639, -16.579], [-0.386, 8.35, -16.485], [1.641, 7.091, -15.805], [-2.412, 7.088, -15.794], [1.731, 4.251, -14.839], [-2.502, 4.236, -14.823], [-0.409, 1.546, -13.443], [-0.394, 4.357, -13.21], [-0.396, 7.203, -13.185], [-0.339, 10.233, -12.376], [1.369, 3.81, -11.421], [-1.902, 4.179, -10.985], [-1.958, 7.034, -10.345], [2.015, 7.235, -10.2], [3.87, 5.848, -10.121], [0.337, 5.69, -9.787], [-1.954, 8.474, -8.096], [-0.005, 10.156, -8.133], [2.012, 8.57, -7.967], [0.054, 4.384, -7.885], [4.002, 5.714, -6.003], [-2.001, 7.021, -6.003], [0.0, 5.714, -6.003], [2.001, 7.021, -6.003], [0.0, 10.119, -4.002], [2.001, 2.857, -4.002], [0.0, 4.406, -4.002], [-2.001, 2.857, -4.002], [4.002, 5.714, -2.001], [-2.001, 7.021, -2.001], [0.0, 5.714, -2.001], [2.001, 7.021, -2.001], [0.0, 10.119, 0.0], [2.001, 2.857, 0.0], [0.0, 4.406, 0.0], [-2.001, 2.857, 0.0], [4.002, 5.714, 2.001], [-2.001, 7.021, 2.001], [0.0, 5.714, 2.001], [2.001, 7.021, 2.001], [0.0, 10.119, 4.002], [2.001, 2.857, 4.002], [0.0, 4.406, 4.002], [-2.001, 2.857, 4.002], [4.002, 5.714, 6.003], [-2.001, 7.021, 6.003], [0.0, 5.714, 6.003], [2.001, 7.021, 6.003], [-0.041, 10.067, 7.952], [0.035, 4.393, 7.979], [2.016, 8.594, 7.97], [-2.025, 8.481, 8.103], [-0.067, 11.32, 9.912], [0.008, 5.704, 9.936], [2.0, 7.12, 10.03], [-2.021, 6.975, 10.162], [-2.197, 3.4, 11.752], [-0.409, 10.116, 11.994], [0.001, 4.616, 12.078], [0.108, 1.563, 12.378], [-0.553, 7.186, 12.705], [1.728, 7.596, 14.044], [1.821, 4.659, 14.387], [-2.242, 7.49, 14.52], [-2.24, 4.698, 14.835], [-0.328, 1.964, 16.226], [-0.146, 7.675, 16.263], [-0.19, 4.81, 17.267], [-0.27, 10.533, 17.275], [-2.23, 3.567, 17.98], [1.767, 3.531, 18.027], [-2.234, 6.367, 19.159], [1.771, 6.368, 19.189], [-0.237, 9.434, 20.304], [-0.228, 3.719, 20.306], [-0.233, 6.575, 21.526], [-0.233, 0.87, 21.548], [1.769, 5.251, 22.149], [-2.233, 5.246, 22.137], [-2.228, 8.109, 23.359], [1.764, 8.111, 23.361], [-0.234, 11.174, 24.514], [-0.232, 5.461, 24.468]]}, "structure_relaxed_in_r2scan": {"lattice_angstrom": [[4.002, 5.714, 0.0], [-4.002, 5.714, 0.0], [-3.834, -0.031, 42.215]], "species": ["Si", "Si", "Si", "Si", "Ca", "Ca", "Ca", "P", "Ca", "P", "In", "Ca", "P", "P", "Ga", "Ga", "In", "P", "In", "P", "Ga", "P", "Ga", "P", "P", "In", "P", "In", "Ga", "P", "Ga", "P", "P", "In", "P", "In", "Ga", "P", "Ga", "P", "P", "In", "P", "In", "Ga", "P", "Ga", "P", "P", "P", "In", "In", "Ga", "Ga", "P", "P", "In", "P", "P", "Ca", "In", "P", "Ca", "P", "Ca", "Ca", "Ca", "Si", "Si", "Si", "Si", "Ca", "Ca", "Ca", "Ca", "Si", "Si", "Si", "Si", "Ca", "Ca", "Ca", "Ca"], "cartesian_positions_angstrom": [[-0.402, 2.632, -16.59], [-0.405, 8.333, -16.472], [1.631, 7.115, -15.804], [-2.434, 7.114, -15.789], [1.709, 4.27, -14.826], [-2.526, 4.252, -14.816], [-0.42, 1.555, -13.43], [-0.421, 4.384, -13.21], [-0.416, 7.238, -13.178], [-0.352, 10.247, -12.378], [1.338, 3.862, -11.42], [-1.923, 4.184, -10.998], [-1.966, 7.057, -10.345], [2.017, 7.243, -10.195], [3.876, 5.874, -10.127], [0.282, 5.74, -9.787], [-1.949, 8.468, -8.123], [0.001, 10.159, -8.118], [2.024, 8.568, -7.978], [0.065, 4.377, -7.873], [4.002, 5.714, -6.003], [-2.001, 7.021, -6.003], [0.0, 5.714, -6.003], [2.001, 7.021, -6.003], [0.0, 10.119, -4.002], [2.001, 2.857, -4.002], [0.0, 4.406, -4.002], [-2.001, 2.857, -4.002], [4.002, 5.714, -2.001], [-2.001, 7.021, -2.001], [0.0, 5.714, -2.001], [2.001, 7.021, -2.001], [0.0, 10.119, 0.0], [2.001, 2.857, 0.0], [0.0, 4.406, 0.0], [-2.001, 2.857, 0.0], [4.002, 5.714, 2.001], [-2.001, 7.021, 2.001], [0.0, 5.714, 2.001], [2.001, 7.021, 2.001], [0.0, 10.119, 4.002], [2.001, 2.857, 4.002], [0.0, 4.406, 4.002], [-2.001, 2.857, 4.002], [4.002, 5.714, 6.003], [-2.001, 7.021, 6.003], [0.0, 5.714, 6.003], [2.001, 7.021, 6.003], [-0.039, 10.072, 7.945], [0.035, 4.398, 7.972], [2.018, 8.59, 7.983], [-2.024, 8.48, 8.109], [-0.058, 11.312, 9.926], [0.009, 5.692, 9.957], [2.004, 7.111, 10.024], [-2.014, 6.974, 10.154], [-2.194, 3.367, 11.754], [-0.37, 10.139, 11.998], [0.003, 4.604, 12.078], [0.134, 1.58, 12.383], [-0.555, 7.161, 12.737], [1.723, 7.588, 14.035], [1.826, 4.641, 14.421], [-2.243, 7.475, 14.537], [-2.25, 4.682, 14.856], [-0.334, 1.945, 16.233], [-0.149, 7.658, 16.27], [-0.186, 4.787, 17.252], [-0.279, 10.51, 17.258], [-2.229, 3.565, 17.957], [1.764, 3.523, 18.01], [-2.238, 6.362, 19.152], [1.77, 6.356, 19.177], [-0.238, 9.444, 20.295], [-0.229, 3.73, 20.294], [-0.233, 6.572, 21.522], [-0.235, 0.863, 21.548], [1.764, 5.279, 22.146], [-2.232, 5.276, 22.131], [-2.235, 8.126, 23.372], [1.766, 8.129, 23.376], [-0.235, 11.216, 24.525], [-0.233, 5.507, 24.482]]}}, {"contact_face": "(110)", "contact_strains_percent": [3.5, -2.5], "area_angstrom2": 68.6, "formula": "Ca26Ga21In20P41Si18", "electron_barrier_eV": 0.71, "hole_barrier_eV": 1.03, "interface_energy_J_per_m2": -0.44, "rough_electron_barriers_at_the_semiconductors_upper_and_lower_faces_from_the_field_in_its_middle_eV": [0.78, 0.63], "depth_of_the_deepest_atom_whose_bonding_differs_from_the_bulks_angstrom": 3.9, "k_mesh": [4, 4, 1], "largest_force_eV_per_angstrom": 0.059, "relaxation_settled": true, "thickest_mixed_layer_angstrom": 2.2, "contact_atoms": 44, "contact_atoms_over_3.6_angstrom_from_the_semiconductors": 30, "structure_from_the_learned_potential": {"lattice_angstrom": [[4.002, 5.714, 0.0], [-8.004, 5.714, 0.0], [-2.247, 5.321, 43.226]], "species": ["Si", "Si", "Si", "Si", "Si", "Si", "Ca", "Ca", "Ca", "Ca", "Ca", "Ca", "P", "P", "P", "Ga", "In", "Ca", "P", "In", "Ga", "Ga", "In", "In", "In", "P", "P", "P", "Ga", "P", "Ga", "P", "Ga", "P", "P", "In", "P", "In", "P", "In", "Ga", "P", "Ga", "P", "Ga", "P", "P", "In", "P", "In", "P", "In", "Ga", "P", "Ga", "P", "Ga", "P", "P", "In", "P", "In", "P", "In", "Ga", "P", "Ga", "P", "Ga", "P", "P", "P", "P", "In", "In", "In", "Ga", "Ga", "Ga", "P", "P", "P", "In", "P", "P", "In", "In", "Ca", "P", "Ga", "Ga", "P", "P", "Ga", "P", "P", "Ca", "Ca", "Ca", "Ca", "Ca", "Ca", "Si", "Si", "Si", "Si", "Si", "Si", "Ca", "Ca", "Ca", "Ca", "Ca", "Ca", "Si", "Si", "Si", "Si", "Si", "Si", "Ca", "Ca", "Ca", "Ca", "Ca", "Ca"], "cartesian_positions_angstrom": [[-0.89, 6.584, -16.252], [0.467, 2.736, -16.235], [-2.16, 10.381, -16.158], [-1.414, 4.272, -15.539], [-0.024, 0.419, -15.51], [-2.722, 8.048, -15.463], [1.305, 5.14, -14.643], [-4.077, 3.373, -14.427], [-5.352, 7.054, -14.387], [-0.583, 2.427, -13.134], [-1.867, 6.188, -12.907], [-3.296, 10.075, -12.888], [0.841, 7.124, -12.831], [2.092, 3.339, -12.555], [-4.643, 5.278, -12.105], [1.252, 5.236, -11.48], [-6.375, 7.174, -10.816], [-3.746, 2.973, -10.648], [-2.015, 7.138, -10.092], [3.067, 6.226, -9.872], [-0.611, 5.191, -9.935], [-4.093, 6.121, -9.776], [-5.87, 8.46, -8.124], [-1.838, 2.653, -8.122], [-2.029, 8.653, -7.984], [-3.91, 4.403, -8.061], [-4.03, 10.228, -8.045], [0.047, 4.309, -7.883], [-4.002, 5.714, -6.003], [-2.001, 7.021, -6.003], [4.002, 5.714, -6.003], [-6.003, 7.021, -6.003], [0.0, 5.714, -6.003], [2.001, 7.021, -6.003], [-4.002, 4.406, -4.002], [-2.001, 8.57, -4.002], [-4.002, 10.119, -4.002], [2.001, 2.857, -4.002], [0.0, 4.406, -4.002], [-2.001, 2.857, -4.002], [-4.002, 5.714, -2.001], [-2.001, 7.021, -2.001], [4.002, 5.714, -2.001], [-6.003, 7.021, -2.001], [0.0, 5.714, -2.001], [2.001, 7.021, -2.001], [-4.002, 4.406, 0.0], [-2.001, 8.57, 0.0], [-4.002, 10.119, 0.0], [2.001, 2.857, 0.0], [0.0, 4.406, 0.0], [-2.001, 2.857, 0.0], [-4.002, 5.714, 2.001], [-2.001, 7.021, 2.001], [4.002, 5.714, 2.001], [-6.003, 7.021, 2.001], [0.0, 5.714, 2.001], [2.001, 7.021, 2.001], [-4.002, 4.406, 4.002], [-2.001, 8.57, 4.002], [-4.002, 10.119, 4.002], [2.001, 2.857, 4.002], [0.0, 4.406, 4.002], [-2.001, 2.857, 4.002], [-4.002, 5.714, 6.003], [-2.001, 7.021, 6.003], [4.002, 5.714, 6.003], [-6.003, 7.021, 6.003], [0.0, 5.714, 6.003], [2.001, 7.021, 6.003], [-0.045, 4.343, 7.928], [-3.999, 4.408, 7.96], [-3.982, 10.115, 7.976], [-6.0, 8.598, 7.98], [-2.01, 8.519, 8.066], [-2.036, 2.792, 8.102], [-0.071, 5.64, 9.859], [-4.029, 5.771, 9.904], [-3.979, 11.408, 9.967], [-6.022, 7.089, 10.0], [1.978, 6.916, 10.175], [-1.939, 7.067, 10.226], [-4.918, 3.787, 11.45], [-3.613, 9.894, 11.792], [-0.024, 4.518, 11.987], [-6.003, 8.64, 12.035], [1.211, 6.682, 12.675], [-2.702, 7.643, 13.542], [-3.752, 3.116, 13.674], [-3.367, 10.981, 13.834], [-1.456, 4.019, 13.923], [-5.921, 7.126, 14.124], [2.544, 5.843, 14.662], [-0.21, 2.184, 15.082], [-1.802, 5.822, 15.454], [-2.946, 9.54, 15.633], [-4.474, 5.026, 15.934], [0.647, 7.073, 16.155], [-5.657, 9.003, 16.249], [-7.652, 5.99, 17.399], [-0.969, 4.084, 17.488], [-2.34, 7.777, 17.551], [-3.659, 3.148, 18.64], [-5.01, 6.914, 18.653], [1.683, 5.057, 18.696], [1.116, 2.694, 19.27], [-0.208, 6.509, 19.303], [-5.551, 4.596, 19.312], [-1.547, 1.739, 20.496], [-2.89, 5.54, 20.517], [-4.225, 9.361, 20.491], [-6.035, 6.566, 21.621], [0.634, 4.66, 21.629], [-0.703, 8.478, 21.631], [3.309, 5.614, 22.865], [-2.021, 3.708, 22.881], [-3.361, 7.517, 22.87], [-5.279, 8.983, 23.454], [1.391, 7.072, 23.461], [-3.944, 5.172, 23.47], [0.071, 2.312, 24.698], [-1.268, 6.117, 24.696], [-2.605, 9.937, 24.692], [-4.424, 7.156, 25.818], [2.243, 5.245, 25.811], [-3.059, 3.317, 25.82]]}, "structure_relaxed_in_r2scan": {"lattice_angstrom": [[4.002, 5.714, 0.0], [-8.004, 5.714, 0.0], [-2.193, 5.328, 43.236]], "species": ["Si", "Si", "Si", "Si", "Si", "Si", "Ca", "Ca", "Ca", "Ca", "Ca", "Ca", "P", "P", "P", "Ga", "In", "Ca", "P", "In", "Ga", "Ga", "In", "In", "In", "P", "P", "P", "Ga", "P", "Ga", "P", "Ga", "P", "P", "In", "P", "In", "P", "In", "Ga", "P", "Ga", "P", "Ga", "P", "P", "In", "P", "In", "P", "In", "Ga", "P", "Ga", "P", "Ga", "P", "P", "In", "P", "In", "P", "In", "Ga", "P", "Ga", "P", "Ga", "P", "P", "P", "P", "In", "In", "In", "Ga", "Ga", "Ga", "P", "P", "P", "In", "P", "P", "In", "In", "Ca", "P", "Ga", "Ga", "P", "P", "Ga", "P", "P", "Ca", "Ca", "Ca", "Ca", "Ca", "Ca", "Si", "Si", "Si", "Si", "Si", "Si", "Ca", "Ca", "Ca", "Ca", "Ca", "Ca", "Si", "Si", "Si", "Si", "Si", "Si", "Ca", "Ca", "Ca", "Ca", "Ca", "Ca"], "cartesian_positions_angstrom": [[-0.898, 6.59, -16.247], [0.457, 2.759, -16.217], [-2.18, 10.39, -16.128], [-1.415, 4.295, -15.544], [-0.016, 0.451, -15.506], [-2.724, 8.046, -15.46], [1.326, 5.15, -14.638], [-4.08, 3.404, -14.431], [-5.357, 7.073, -14.344], [-0.588, 2.464, -13.101], [-1.877, 6.207, -12.895], [-3.277, 10.046, -12.887], [0.849, 7.141, -12.878], [2.092, 3.383, -12.545], [-4.66, 5.277, -12.079], [1.314, 5.326, -11.438], [-6.276, 7.221, -10.782], [-3.709, 2.955, -10.652], [-1.993, 7.182, -10.13], [3.144, 6.308, -9.839], [-0.743, 5.089, -10.077], [-3.999, 6.063, -9.808], [-5.947, 8.531, -8.076], [-1.841, 2.688, -8.087], [-2.037, 8.64, -8.007], [-3.921, 4.395, -8.052], [-4.037, 10.222, -8.045], [0.011, 4.379, -7.933], [-4.002, 5.714, -6.003], [-2.001, 7.021, -6.003], [4.002, 5.714, -6.003], [-6.003, 7.021, -6.003], [0.0, 5.714, -6.003], [2.001, 7.021, -6.003], [-4.002, 4.406, -4.002], [-2.001, 8.57, -4.002], [-4.002, 10.119, -4.002], [2.001, 2.857, -4.002], [0.0, 4.406, -4.002], [-2.001, 2.857, -4.002], [-4.002, 5.714, -2.001], [-2.001, 7.021, -2.001], [4.002, 5.714, -2.001], [-6.003, 7.021, -2.001], [0.0, 5.714, -2.001], [2.001, 7.021, -2.001], [-4.002, 4.406, 0.0], [-2.001, 8.57, 0.0], [-4.002, 10.119, 0.0], [2.001, 2.857, 0.0], [0.0, 4.406, 0.0], [-2.001, 2.857, 0.0], [-4.002, 5.714, 2.001], [-2.001, 7.021, 2.001], [4.002, 5.714, 2.001], [-6.003, 7.021, 2.001], [0.0, 5.714, 2.001], [2.001, 7.021, 2.001], [-4.002, 4.406, 4.002], [-2.001, 8.57, 4.002], [-4.002, 10.119, 4.002], [2.001, 2.857, 4.002], [0.0, 4.406, 4.002], [-2.001, 2.857, 4.002], [-4.002, 5.714, 6.003], [-2.001, 7.021, 6.003], [4.002, 5.714, 6.003], [-6.003, 7.021, 6.003], [0.0, 5.714, 6.003], [2.001, 7.021, 6.003], [-0.044, 4.347, 7.925], [-4.002, 4.403, 7.942], [-3.982, 10.117, 7.98], [-6.001, 8.596, 7.986], [-2.008, 8.516, 8.072], [-2.035, 2.795, 8.1], [-0.074, 5.635, 9.873], [-4.029, 5.749, 9.91], [-3.986, 11.42, 9.973], [-6.018, 7.086, 10.0], [1.965, 6.922, 10.156], [-1.95, 7.064, 10.234], [-4.96, 3.768, 11.428], [-3.636, 9.896, 11.796], [-0.033, 4.508, 11.989], [-6.005, 8.629, 12.036], [1.202, 6.68, 12.657], [-2.725, 7.635, 13.553], [-3.77, 3.112, 13.648], [-3.389, 10.966, 13.848], [-1.479, 3.995, 13.906], [-5.946, 7.12, 14.136], [2.526, 5.864, 14.664], [-0.238, 2.184, 15.135], [-1.808, 5.808, 15.459], [-2.96, 9.524, 15.66], [-4.497, 5.037, 15.85], [0.627, 7.112, 16.112], [-5.678, 9.03, 16.207], [-7.667, 5.986, 17.398], [-0.99, 4.071, 17.487], [-2.365, 7.735, 17.547], [-3.676, 3.128, 18.656], [-5.024, 6.91, 18.687], [1.682, 5.042, 18.736], [1.125, 2.699, 19.314], [-0.215, 6.493, 19.312], [-5.558, 4.591, 19.322], [-1.542, 1.738, 20.51], [-2.887, 5.527, 20.536], [-4.208, 9.355, 20.51], [-6.025, 6.567, 21.642], [0.638, 4.666, 21.651], [-0.696, 8.48, 21.645], [3.324, 5.615, 22.892], [-2.011, 3.71, 22.909], [-3.348, 7.524, 22.904], [-5.254, 8.995, 23.452], [1.419, 7.078, 23.465], [-3.916, 5.179, 23.478], [0.104, 2.317, 24.725], [-1.24, 6.123, 24.721], [-2.576, 9.945, 24.715], [-4.386, 7.173, 25.852], [2.273, 5.263, 25.842], [-3.024, 3.328, 25.848]]}}], "notes_on_the_results": {"notes": ["in cell 1 the two interfaces together are rich in the semiconductor's anions, as the search could choose among a face's endings and add atoms; a real contact with fewer to draw on could have another barrier", "at electron barriers under 0.15 eV the Fermi level is inside r²SCAN's own conduction band, whose electrons may hold the barrier up", "in all of its cells the two crystals have mixed, so the interface isn't abrupt: the barrier there is that of the mixed layer found, and not of the contact's own crystal and face, and the interface energy includes the heat of that reaction, as far as this thin cell and short search let it go", "the search could add or remove atoms at the chemical potentials given, as if from a reservoir, and the interface energy includes what that gained; had the two crystals been their only source, with pure elements left over or the alloy's proportions shifted, the same cells would give 0.10 J/m², or less if those elements reacted in turn"]}, "run_times": ["structure search with the learned potential PET-MAD, 6 runs (83 to 156 atoms): 347 to 640 s each on 16 vCPUs (AMD EPYC).", "r²SCAN relaxation in our DFT code, 2 runs (83 to 126 atoms): 61 to 155 s each on 16 vCPUs (AMD EPYC).", "r²SCAN single point in our DFT code (83 atoms): 122 s on 16 vCPUs (AMD EPYC).", "r²SCAN single point in our DFT code (126 atoms): 201 s on 16 vCPUs (AMD EPYC)."]}